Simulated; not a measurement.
{"formula": "CaF2", "space_group": "Pnma", "property": "point defect", "of": {"defect": "Na on Ca's site"}, "method": {"name": "HSE06 supercell at one k-point, with the atoms held where r²SCAN left them after a search in PBEsol, and corrected for its size", "program": "VASP 6.6.1, with our DFT code for the band gap and the permittivities, and pydefect 0.10.1 for the correction", "known_error": "Only two deep acceptors' levels were checked, which were 0.06 and 0.13 eV deeper than measured; it binds localised holes less deeply than our study in r²SCAN, by up to 2 eV in the widest gaps."}, "notes": ["Charges from +3 to −1 were calculated, in a supercell of 72 atoms whose images lie 9.8 Å apart. There, at one mean-value k-point, away from Γ, VASP relaxed 16 defect structures with PBEsol, and then, with r²SCAN, the best at each charge that the defect held. A relaxation stops, often at its first step in the second functional, once it is predicted to gain under 4 meV more in the first or 8 meV in the second, and that gain is counted. One that runs out of steps may have up to 50 meV left. The size correction (after Kumagai and Oba) uses a static permittivity of 10.0 to 11.6 by axis.", "Only the nearest neighbours are listed, so longer bonds may be left out.", "The remaining notes are on the crystal's structure and ground state.", "A real form can lie above another if it is made at high pressure or temperature. DFT can also misrank two forms, as r²SCAN puts rutile above anatase, and hcp Co above bcc.", "The gap of a halide in r²SCAN is typically 25 to 35% too narrow, by our tests."], "caution": "Some of these results are doubtful; see the notes after them.", "structure": {"cell": {"a": 5.927, "b": 3.563, "c": 6.972}, "sites": [["Ca", "4c", 0.2492, 0.25, 0.111], ["F", "4c", 0.3573, 0.25, 0.426], ["F", "4c", 0.479, 0.25, 0.8355]], "relaxed_in": "r²SCAN", "starting_structure": "a calculated one from the Materials Project"}, "values": {"host_band_gap_eV": 10.02, "stable_charges": [0, -1], "further_charges_may_be_stable": true, "transition_levels": [{"charges": "0/-1", "above_valence_band_eV": 1.17, "below_conduction_band_eV": 8.85}]}, "ground_state": {"method": "r²SCAN", "program": "our DFT code", "energy_above_hull_meV_per_atom": 35, "magnetic_order": "none"}, "notes_on_the_results": {"notes": ["VASP then ran HSE06 on two of the defect's structures and on the perfect cell, with the atoms held. Those are the states that were stable in r²SCAN or might become so, and the hybrid hasn't tested any other charge. The valence-band top is the perfect cell's highest level, moved by r²SCAN's step from its k-point to the true top, and the gap of 10.0 eV is HSE06's by our DFT code.", "As the Fermi level rises through the gap, the defect's charge goes from 0 to −1. (0/−1) lies 1.17 eV above the valence-band top and 8.85 eV below the conduction-band bottom. No positive state was found to be stable in the gap (but no starting structure put a second hole into the first one's distortion).", "Counting from the valence-band top, the study from r²SCAN's energies, in the same gap, has (0/−1) at 2.53 eV. That study's energy at a charge of 0 isn't plain r²SCAN's, whose self-interaction tends to spread a carrier. The trapped hole's energy is taken from its orbital, as calculated in the same structure without that carrier.", "At a charge of −1, it has 9 F at 2.27 to 2.90 Å, where Ca had 9 F at 2.29 to 2.73 Å. At a charge of 0, with one unpaired electron and 96% of the atoms' spin on two F, it has 8 F at 2.21 to 2.87 Å, where Ca had 9 F at 2.29 to 2.73 Å (of which 1 F is now 2.89 Å away), and lies 0.3 Å off the site.", "With self-interaction taken out, the study in r²SCAN traps a hole 2.53 eV from the valence-band top, at a charge of 0. Methods can differ by half an eV or more on such a carrier, even on one structure.", "HSE06 often makes so wide a gap too narrow, by a few tenths of an eV or, in the widest, by over 2 eV, so levels may lie further from one edge or both than is given, and one just inside the true gap may be missed.", "The remaining notes are on the crystal's structure and ground state.", "The crystal lies 35 meV per atom above another structure of this formula, a measured one (COD 2300449) in space group Fm-3m."]}, "run_times": {"this_property": ["Our DFT code, r²SCAN single point (12 atoms, 60 k-points): 6 s on 4 vCPUs (AMD EPYC).", "Our DFT code, HSE06 single point (12 atoms, 32 k-points): 14 s on 16 vCPUs (AMD EPYC).", "Our DFT code, r²SCAN single point with band energies (12 atoms, 160 k-points, bands at 4 k-points): 9 s on 4 vCPUs (AMD EPYC).", "Our DFT code, r²SCAN DFPT Γ-point phonons, permittivity and Born charges with their ground state (12 atoms, 60 k-points, further k-points of its own for the field's response): 15 s on 16 vCPUs (AMD EPYC).", "pydefect, finite-size charge corrections, 27 runs: 2 to 3 s each on 4 vCPUs, summing to 65 s.", "Its runs, timed or not, include those on the perfect crystal, and the semilocal search for the defect's structures."]}}